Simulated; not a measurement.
{"formula": "CaPt2Ge2", "space_group": "P4/nmm", "property": "relaxed structure and formation energy", "method": {"name": "r²SCAN", "program": "our DFT code", "known_error": "On alloys and other crystals with few anions or none in our tests, it missed measured formation enthalpies by 0.05 eV per atom and volumes by 1.5% on average. Its competing phases and elements may have used any of our builds. Put on one zero, their energies agreed within 0.13 meV per atom in nine of ten, but about one magnetic run in fifty ended in another state."}, "notes": ["A learned potential took the relaxation's first steps, and DFT finished it. No distortion of lower symmetry was looked for, except any that an order of spins or orbitals brings, so the crystal may be unstable against one.", "The values with spin–orbit coupling rest on a further run, with no atom moved. All the others leave it out. In our tests on six compounds, our DFT code and VASP differed by 0.01 eV per atom on average in the coupling's effect on the formation energy.", "The hull is built from a list of measured and predicted phases of these elements, in the same method. Most of those were relaxed by a learned potential and then loosely by DFT, which in a few left the potential's cell as it was.", "In our tests the cohesive energies of 22 transition metals missed by 0.4 eV per atom on average, and a compound carries its elements' errors in proportion.", "The states at the Fermi level are averaged over about 0.1 eV.", "A label such as Pt1 counts that element's sites, in the structure's order.", "The formation energy is relative to fcc Ca, fcc Pt and diamond Ge."], "structure": {"origin_choice": 2, "cell": {"a": 4.302, "c": 10.15}, "sites": [["Ca", "2c", 0.25, 0.25, 0.2521], ["Pt", "2a", 0.75, 0.25, 0], ["Pt", "2c", 0.25, 0.25, 0.6274], ["Ge", "2b", 0.75, 0.25, 0.5], ["Ge", "2c", 0.25, 0.25, 0.8699]], "relaxed_in": "r²SCAN", "before_relaxation": {"source": "a calculated one from the Open Quantum Materials Database", "space_group": "P4/nmm", "origin_choice": 2, "cell": {"a": 4.326, "c": 10.29}, "sites": [["Ca", "2c", 0.25, 0.25, 0.2519], ["Pt", "2a", 0.75, 0.25, 0], ["Pt", "2c", 0.25, 0.25, 0.6296], ["Ge", "2b", 0.75, 0.25, 0.5], ["Ge", "2c", 0.25, 0.25, 0.8699]]}}, "values": {"formation_energy_eV_per_atom": -0.832, "energy_above_hull_meV_per_atom": 15, "cohesive_energy_eV_per_atom": 5.07, "band_gap_eV": 0.0, "states_at_fermi_level_per_eV_per_atom": 0.41, "unenhanced_sommerfeld_coefficient_mJ_per_K2_per_mol_of_atoms": 0.98, "density_g_per_cm3": 10.18, "volume_Å3_per_atom": 18.78, "magnetic_order": "none", "formation_energy_with_spin_orbit_eV_per_atom": -0.813, "band_gap_with_spin_orbit_eV": 0.0, "states_at_fermi_level_with_spin_orbit_per_eV_per_atom": 0.42, "dimensions_of_bonding": 3, "is_polar": false, "nearest_neighbours_Å": {"Pt–Ge": 2.46, "Ca–Pt": 3.28}, "neighbours": {"Ca": "8 Pt (4 at 3.28 and 4 at 3.34 Å) and 8 Ge (4 at 3.28 and 4 at 3.31 Å) [1 more Ge at 3.88 Å]", "Pt1": "4 Ge at 2.52 Å, 4 Pt at 3.04 Å and 4 Ca at 3.34 Å", "Pt2": "5 Ge (1 at 2.46 and 4 at 2.51 Å) and 4 Ca at 3.28 Å", "Ge1": "4 Pt at 2.51 Å, 4 Ge at 3.04 Å and 4 Ca at 3.31 Å [distorted cuboctahedron]", "Ge2": "5 Pt (1 at 2.46 and 4 at 2.52 Å) and 4 Ca at 3.28 Å [1 more Ca at 3.88 Å]"}, "lowest_mixture_of_other_formulas": [{"formula": "Ca4Pt7Ge6", "space_group": "Im-3m", "share_of_atoms": 0.773, "formation_energy_eV_per_atom": -0.893, "structure_is_by_analogy": true}, {"formula": "Pt2Ge3", "space_group": "Pnma", "share_of_atoms": 0.136, "formation_energy_eV_per_atom": -0.408, "structure_is_from": "the Materials Project"}, {"formula": "Ca2Pt3Ge5", "space_group": "Ibam", "share_of_atoms": 0.091, "formation_energy_eV_per_atom": -0.736, "structure_is_from": "OQMD"}], "energy_above_that_mixture_meV_per_atom": -19}, "notes_on_the_results": {"notes": ["The crystal lies 15 meV per atom above another structure of this formula, one from OQMD in space group P2_1/c. That structure has a formation energy of −0.848 eV per atom and 18.9 Å³ per atom, and is listed with 20 atoms in its primitive cell. On its own mesh of k-points, that structure's gap is zero in r²SCAN.", "No lower state came from starting with parallel or opposed spins."]}, "run_times": {"relaxation_and_ground_state": ["The learned potential PET-MAD, first guess at the structure, which DFT may not use (10 atoms): 16 s on 4 vCPUs (Intel Xeon).", "Our DFT code, r²SCAN single point, 9 runs (10 atoms): from 9 s (196 k-points, light settings) to 18 s (486 k-points) on 4 vCPUs (AMD EPYC), summing to 2.1 min.", "Our DFT code, r²SCAN single point, 3 runs (20 atoms, spin-polarised, light settings): from 14 s (98 k-points) to 22 s (96 k-points) on 16 vCPUs, summing to 54 s.", "Our DFT code, r²SCAN relaxation (10 atoms, 196 k-points, 7 steps): 25 s on 4 vCPUs (AMD EPYC).", "Our DFT code, r²SCAN relaxation (10 atoms, 486 k-points, 5 steps): 13 s on 16 vCPUs (AMD EPYC).", "Our DFT code, r²SCAN single point with band energies (10 atoms, 256 k-points, bands at 126 k-points): 11 s on 16 vCPUs (AMD EPYC).", "Our DFT code, r²SCAN single point with density of states (10 atoms, 147 k-points, 1,176-point k-mesh for the density of states): 16 s on 4 vCPUs (AMD EPYC).", "Our DFT code, r²SCAN+SOC single point with density of states (10 atoms, 147 k-points, 1,176-point k-mesh for the density of states): 29 s on 16 vCPUs (AMD EPYC).", "Together these used 41 vCPU-minutes."]}}